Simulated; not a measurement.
{"material": "amorphous SiO₂/largely crystalline HfO₂ with an oxide layer of 75% Ca and 25% W", "family": "dipole layers between amorphous silica and largely crystalline hafnia", "design": {"dopant": "W", "codopant": "Ca", "share": 75}, "added_cations_1e14_per_cm2": {"Ca": 5.44, "W": 1.81}, "method": "Learned potentials made this structure. NEP89 quenched the two films, and PET-MAD relaxed them, and then, with every mass set to 25 u, melted the middle of the stack at 5000 K, held it at 3200 K for 4.5 ps, cooled it to 1400 K in 9 ps and then to 100 K, and relaxed it. r²SCAN at 500 eV (PAW, Γ point, dipole correction) then relaxed it for up to 12 steps, towards 0.12 eV/Å. Atoms tagged 0 stayed where the potentials put them, and those tagged 2 moved as one body. The undoped stacks' and crystalline oxides' values were calculated beforehand in the DFT code, with the same PAW files. A threshold shift is the vacuum step of a blank, which is the same stack with a layer of HfO₂, less this stack's.", "check_against_measurements": "This method missed its check: for six elements, differences between mean shifts were 0.32 V off, where 0.25 was allowed and predicting no change gives 0.44. That supports a large change's direction, and not its size. The other quantities are unchecked. No measured shift was compared for Ca. No measured shift was compared for W.", "limits": "There is no silicon channel, gate metal or fixed charge, and the layer was put at the interface by hand. The potentials have no explicit long-range electrostatics. PET-MAD's energies favour large dipoles more than r²SCAN's do, so it probably exaggerates differences between layers. The slab's free faces can set its gap. The melt's height is fixed by an assumed volume for each oxide, which the added thickness mostly repeats.", "note": "This is one small glass. Its step scatters from glass to glass by 0.6 to 1.2 V, depending on the layer, so only the mean of many is a prediction. A state's shares are as the DFT code divides it among the atoms, and another division would give other shares.", "zero_of_the_shifts": "The blank only adds HfO₂ to HfO₂, which should shift nothing, yet its vacuum step lies 0.26 ± 0.05 V from that of the stack with no layer, for an unknown cause. So the zero of these shifts is unsure by about that much, and those from the blank were mostly more negative than the measured ones.", "threshold_shift_of_all_cells_V": {"mean": -0.67, "standard_error": 0.084, "cells": 128, "mean_from_the_stack_with_no_layer": -0.406}, "r2SCAN": {"vacuum_step_hafnia_less_silica_eV": 0.296, "slab_gap_eV": 3.298, "highest_filled_state_shares": {"O": 0.95, "Si": 0.0, "Hf": 0.05, "Ca": 0.01, "W": 0.0}, "lowest_empty_state_shares": {"O": 0.43, "Si": 0.02, "Hf": 0.0, "Ca": 0.03, "W": 0.53}, "threshold_shift_V": -1.525, "largest_force_left_eV_per_angstrom": 0.079, "dopants": {"Ca": {"effective_coordination_number": 4.71, "oxygen_bond_angstrom": 2.356, "share_of_its_oxygens_on_Si": 0.21, "share_of_its_oxygens_on_Hf": 0.62}, "W": {"effective_coordination_number": 4.13, "oxygen_bond_angstrom": 1.801, "share_of_its_oxygens_on_Si": 0.11, "share_of_its_oxygens_on_Hf": 0.33}}, "Si_O_Si_bridges": 46, "oxygens_on_one_Si": 4, "O_O_bonds": 0}, "structure_from_the_learned_potentials": {"cell_angstrom": [10.5, 10.5, 29.0], "elements": "O Si O O Si Si O O O O O Si O Si O Si O O Si O O O O Si Si O Si O Si O Si O O O Si Si O O Si O O O Si O Si O Si Si Si O O O Si Si O O O Si O O O O O O O Si O O O O O O O O O Hf Hf O O O O O O O O Hf O O O O O O O Hf O O O O O O Hf Hf O O O O Hf O Hf Hf O O O Hf Hf O O O O Hf O O O Hf O Hf O O O Hf Hf Hf O Hf O Hf O Hf Hf Hf Hf O O Hf O O Ca W W O O Ca O Ca O O O O O Ca O O Ca Ca", "tags": "10000011001001100010110110111100101010111001000100110000111000100000101021221112222212211222121221111221111112211112122111212222222222111122111111111111111111111111", "positions_angstrom": [[8.549, 9.314, 9.524], [5.124, 1.172, 6.149], [5.323, 3.706, 8.487], [8.865, 1.651, 5.852], [7.66, 2.62, 6.371], [10.136, 1.412, 6.822], [7.54, 2.921, 14.775], [3.704, 0.434, 10.372], [8.237, 4.099, 6.119], [4.528, 6.225, 8.493], [0.172, 8.553, 12.17], [8.641, 9.618, 7.979], [7.549, 8.554, 5.128], [3.478, 0.909, 11.932], [3.031, 2.515, 11.817], [0.167, 6.698, 8.513], [8.772, 8.165, 7.277], [3.753, 8.69, 8.954], [2.887, 9.99, 9.328], [9.89, 0.076, 7.701], [9.619, 4.017, 10.285], [4.767, 1.01, 12.826], [0.75, 8.021, 7.717], [9.737, 7.384, 11.496], [1.665, 9.082, 11.771], [2.434, 0.303, 8.013], [7.385, 8.765, 10.486], [8.159, 7.794, 11.514], [2.154, 3.395, 10.756], [3.182, 4.196, 9.792], [5.025, 7.752, 8.538], [9.002, 6.321, 5.309], [6.373, 1.943, 10.243], [10.246, 2.674, 7.851], [8.7, 2.378, 13.78], [6.013, 2.256, 8.684], [7.797, 1.605, 12.579], [3.163, 4.462, 7.09], [10.054, 2.626, 9.521], [1.275, 4.397, 11.682], [7.028, 10.16, 11.253], [3.552, 1.296, 5.769], [1.809, 5.321, 6.788], [0.162, 4.95, 15.722], [9.44, 5.14, 6.337], [1.423, 5.681, 8.341], [2.34, 0.419, 6.403], [10.147, 4.464, 11.798], [8.935, 7.883, 5.669], [7.305, 10.165, 7.255], [1.637, 9.388, 10.183], [9.487, 3.516, 12.901], [4.047, 4.688, 8.482], [1.264, 8.144, 6.168], [5.156, 1.198, 7.787], [0.493, 4.634, 6.067], [6.182, 8.039, 9.687], [7.622, 1.196, 11.016], [9.002, 1.503, 10.167], [9.471, 5.82, 7.815], [0.996, 1.225, 5.998], [10.416, 8.448, 5.264], [9.797, 5.97, 12.248], [2.024, 6.709, 5.921], [6.22, 2.295, 5.659], [6.49, 9.203, 6.206], [7.465, 2.416, 7.975], [5.609, 8.139, 7.062], [10.287, 7.107, 10.001], [2.268, 9.375, 5.881], [1.103, 2.38, 10.018], [5.518, 10.246, 5.472], [4.394, 5.026, 23.822], [7.096, 6.99, 18.651], [6.879, 10.275, 22.055], [8.354, 3.275, 23.442], [2.848, 1.184, 17.648], [0.632, 8.462, 20.256], [5.521, 0.786, 15.727], [1.629, 3.272, 22.056], [4.396, 8.524, 23.819], [6.876, 3.276, 22.059], [9.601, 3.284, 21.854], [4.397, 1.525, 23.819], [5.655, 8.661, 20.288], [5.764, 5.026, 22.349], [4.354, 10.277, 21.862], [9.759, 1.555, 14.645], [8.778, 6.856, 16.384], [1.629, 6.772, 22.058], [1.954, 1.52, 23.869], [9.649, 1.527, 23.808], [1.741, 6.454, 17.44], [0.515, 5.022, 22.341], [3.0, 6.31, 14.698], [7.208, 8.526, 23.87], [1.953, 5.02, 23.871], [8.352, 0.995, 19.576], [0.364, 1.507, 20.298], [5.87, 1.711, 20.194], [5.976, 2.574, 16.258], [0.518, 8.521, 22.339], [4.35, 6.777, 21.864], [6.573, 9.679, 17.706], [4.274, 10.395, 18.653], [4.79, 5.772, 12.65], [1.171, 3.218, 19.46], [7.268, 3.065, 17.779], [6.675, 10.295, 19.543], [0.519, 1.521, 22.338], [7.209, 1.524, 23.869], [8.395, 8.942, 19.733], [4.602, 6.891, 17.473], [4.404, 3.262, 19.666], [8.647, 6.788, 19.845], [1.954, 8.523, 23.87], [4.823, 3.811, 15.253], [6.878, 6.775, 22.06], [1.631, 10.273, 22.053], [8.178, 8.729, 17.02], [10.11, 6.809, 18.463], [1.65, 10.351, 18.803], [9.647, 5.028, 23.815], [8.076, 3.094, 19.584], [9.649, 8.524, 23.81], [8.355, 6.773, 23.443], [4.349, 3.28, 21.864], [9.601, 6.776, 21.854], [7.207, 5.025, 23.872], [3.099, 3.271, 23.448], [8.355, 10.274, 23.44], [5.766, 1.524, 22.348], [9.604, 10.276, 21.854], [3.101, 10.271, 23.446], [3.198, 7.826, 19.675], [5.204, 6.859, 19.295], [8.108, 4.965, 20.23], [1.54, 6.653, 19.42], [3.101, 6.771, 23.448], [5.767, 8.526, 22.347], [3.071, 9.772, 20.04], [0.61, 5.091, 20.282], [5.432, 4.989, 20.136], [10.058, 10.234, 19.517], [9.757, 9.882, 17.512], [2.716, 7.876, 12.172], [9.7, 3.039, 16.542], [0.073, 6.553, 16.453], [3.875, 7.07, 13.415], [9.784, 3.375, 18.705], [8.017, 9.362, 15.252], [3.476, 5.058, 16.716], [2.865, 4.637, 19.187], [4.544, 9.197, 16.551], [1.439, 2.614, 17.512], [2.875, 1.976, 19.805], [2.564, 0.018, 16.139], [0.567, 7.849, 15.362], [4.907, 8.326, 14.152], [6.44, 10.29, 13.959], [2.226, 10.441, 12.495], [4.415, 2.708, 17.701], [0.38, 10.16, 15.466], [4.982, 3.382, 13.177]]}, "structure_after_r2SCAN": {"cell_angstrom": [10.5, 10.5, 29.0], "elements": "O Si O O Si Si O O O O O Si O Si O Si O O Si O O O O Si Si O Si O Si O Si O O O Si Si O O Si O O O Si O Si O Si Si Si O O O Si Si O O O Si O O O O O O O Si O O O O O O O O O Hf Hf O O O O O O O O Hf O O O O O O O Hf O O O O O O Hf Hf O O O O Hf O Hf Hf O O O Hf Hf O O O O Hf O O O Hf O Hf O O O Hf Hf Hf O Hf O Hf O Hf Hf Hf Hf O O Hf O O Ca W W O O Ca O Ca O O O O O Ca O O Ca Ca", "tags": "10000011001001100010110110111100101010111001000100110000111000100000101021221112222212211222121221111221111112211112122111212222222222111122111111111111111111111111", "positions_angstrom": [[8.557, 9.302, 9.514], [5.124, 1.172, 6.149], [5.323, 3.706, 8.487], [8.865, 1.651, 5.852], [7.66, 2.62, 6.371], [10.136, 1.412, 6.822], [7.396, 2.992, 14.598], [3.698, 0.446, 10.333], [8.237, 4.099, 6.119], [4.528, 6.225, 8.493], [0.147, 8.594, 12.128], [8.641, 9.618, 7.979], [7.549, 8.554, 5.128], [3.471, 0.92, 11.897], [3.023, 2.519, 11.785], [0.167, 6.698, 8.513], [8.772, 8.165, 7.277], [3.753, 8.69, 8.954], [2.879, 9.988, 9.324], [9.89, 0.076, 7.701], [9.615, 4.046, 10.23], [4.796, 1.012, 12.725], [0.75, 8.021, 7.717], [9.73, 7.396, 11.495], [1.643, 9.104, 11.718], [2.434, 0.303, 8.013], [7.382, 8.752, 10.466], [8.147, 7.788, 11.496], [2.142, 3.4, 10.748], [3.168, 4.2, 9.773], [5.025, 7.752, 8.538], [9.002, 6.321, 5.309], [6.356, 1.953, 10.228], [10.246, 2.674, 7.851], [8.598, 2.408, 13.688], [6.013, 2.256, 8.684], [7.746, 1.584, 12.51], [3.163, 4.462, 7.09], [10.048, 2.634, 9.518], [1.256, 4.413, 11.647], [6.994, 10.155, 11.176], [3.552, 1.296, 5.769], [1.809, 5.321, 6.788], [-0.064, 4.871, 15.453], [9.44, 5.14, 6.337], [1.423, 5.681, 8.341], [2.34, 0.419, 6.403], [10.129, 4.477, 11.759], [8.935, 7.883, 5.669], [7.305, 10.165, 7.255], [1.593, 9.42, 10.131], [9.42, 3.502, 12.792], [4.047, 4.688, 8.482], [1.264, 8.144, 6.168], [5.156, 1.198, 7.787], [0.493, 4.634, 6.067], [6.185, 8.014, 9.671], [7.602, 1.182, 10.968], [8.983, 1.506, 10.127], [9.471, 5.82, 7.815], [0.996, 1.225, 5.998], [10.416, 8.448, 5.264], [9.791, 5.978, 12.231], [2.024, 6.709, 5.921], [6.22, 2.295, 5.659], [6.49, 9.203, 6.206], [7.465, 2.416, 7.975], [5.609, 8.139, 7.062], [10.275, 7.108, 9.992], [2.268, 9.375, 5.881], [1.092, 2.383, 10.009], [5.518, 10.246, 5.472], [4.15, 5.004, 23.545], [6.889, 6.958, 18.384], [6.634, 10.252, 21.778], [8.109, 3.253, 23.165], [2.605, 1.159, 17.387], [0.378, 8.424, 19.976], [5.42, 0.813, 15.548], [1.384, 3.25, 21.779], [4.152, 8.502, 23.542], [6.631, 3.254, 21.782], [9.357, 3.261, 21.577], [4.152, 1.503, 23.542], [5.412, 8.64, 20.004], [5.519, 5.004, 22.072], [4.11, 10.255, 21.585], [9.618, 1.554, 14.55], [8.552, 6.794, 16.07], [1.384, 6.75, 21.781], [1.71, 1.498, 23.592], [9.404, 1.505, 23.531], [1.499, 6.39, 17.165], [0.271, 5.0, 22.064], [2.94, 6.31, 14.499], [6.964, 8.504, 23.593], [1.709, 4.997, 23.594], [8.122, 0.963, 19.297], [0.135, 1.485, 20.032], [5.638, 1.69, 19.922], [5.781, 2.608, 16.097], [0.274, 8.499, 22.062], [4.106, 6.755, 21.587], [6.365, 9.601, 17.432], [4.052, 10.383, 18.372], [4.771, 5.755, 12.445], [0.951, 3.206, 19.231], [7.049, 3.077, 17.612], [6.451, 10.266, 19.266], [0.274, 1.499, 22.061], [6.965, 1.502, 23.592], [8.152, 8.912, 19.448], [4.37, 6.845, 17.226], [4.172, 3.237, 19.415], [8.439, 6.751, 19.585], [1.71, 8.501, 23.593], [4.683, 3.848, 15.031], [6.633, 6.752, 21.783], [1.387, 10.25, 21.776], [8.003, 8.642, 16.855], [9.862, 6.806, 18.15], [1.437, 10.332, 18.554], [9.403, 5.005, 23.538], [7.855, 3.078, 19.427], [9.404, 8.501, 23.533], [8.11, 6.751, 23.166], [4.104, 3.258, 21.587], [9.357, 6.754, 21.577], [6.962, 5.002, 23.595], [2.855, 3.249, 23.171], [8.111, 10.251, 23.163], [5.522, 1.502, 22.071], [9.36, 10.253, 21.577], [2.857, 10.249, 23.168], [2.966, 7.811, 19.382], [4.988, 6.831, 19.032], [7.856, 4.963, 20.017], [1.307, 6.645, 19.138], [2.856, 6.749, 23.171], [5.522, 8.503, 22.07], [2.866, 9.758, 19.774], [0.365, 5.099, 20.005], [5.2, 4.962, 19.861], [9.84, 10.216, 19.284], [9.573, 9.815, 17.308], [2.692, 7.884, 12.026], [9.488, 3.006, 16.409], [-0.158, 6.486, 16.163], [3.859, 7.039, 13.238], [9.552, 3.365, 18.533], [8.023, 9.35, 15.083], [3.237, 4.992, 16.49], [2.627, 4.603, 18.931], [4.315, 9.165, 16.345], [1.198, 2.596, 17.281], [2.654, 1.94, 19.55], [2.349, -0.025, 15.89], [0.384, 7.759, 15.068], [4.893, 8.292, 13.969], [6.405, 10.268, 13.889], [2.215, 10.456, 12.436], [4.168, 2.696, 17.432], [0.093, 10.065, 15.266], [5.122, 3.407, 13.024]]}, "run_times": ["melt and quench of 2 cells with the learned potential PET-MAD, 64 runs (164 atoms): 2,000 to 4,723 s each on 4 vCPUs (AMD EPYC, Intel Xeon).", "r²SCAN relaxation, 128 runs (164 atoms): 108 to 701 s each on 16 vCPUs (AMD EPYC, Intel Xeon).", "HSE06 single point, 4 runs (164 atoms): 412 to 460 s each on 16 vCPUs (AMD EPYC)."]}